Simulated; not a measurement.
{"formula": "LiTaO3", "space_group": "R3m", "property": "elastic stiffness", "method": {"name": "r²SCAN, from the stresses under strains of about 1% with the atoms relaxed, at 0 K", "program": "dft", "known_error": "In our tests of r²SCAN on semiconductors and insulators without moments, the bulk modulus was typically 6% from the measured one (167 crystals), and the shear modulus 4%, mostly too high (57)."}, "notes": ["The constants are the independent ones, in Voigt's notation, with x along a and y in the plane of a and b.", "The first three moduli are a polycrystal's, as Hill's means of Reuss's and Voigt's bounds, and they give the sound speeds and the Debye temperature. The hydrostatic bulk modulus is a single crystal's, in the limit of zero pressure. The minimum conductivity is Cahill's estimate of what vibrations alone would carry in the same solid fully disordered, at high temperature, and isn't the crystal's.", "An elastically stable crystal can still have unstable vibrations.", "The values leave out spin–orbit coupling.", "The remaining notes are on the crystal's structure and ground state.", "In a wide-gap oxide of Ti, V, Nb, Ta, Mo or W, the gap in r²SCAN is typically 0 to 15% below the measured edge of absorption, by our tests.", "With spin–orbit coupling a gap in r²SCAN is usually too narrow, so it needn't be nearer the real one than the gap without."], "values": {"bulk_modulus_GPa": 171, "shear_modulus_GPa": 55.2, "young_modulus_GPa": 150, "poisson_ratio": 0.35, "elastically_stable": true, "elastic_constants_GPa": {"C11": 288, "C12": 141, "C13": 112, "C33": 246, "C44": 35.7, "C14": 8.0}, "density_g_per_cm3": 6.38, "hydrostatic_bulk_modulus_GPa": 170, "bulk_modulus_bounds_GPa": [170, 173], "shear_modulus_bounds_GPa": [50.9, 59.5], "universal_anisotropy_index": 0.86, "bulk_over_shear_modulus": 3.1, "young_moduli_along_x_y_z_GPa": [200, 200, 188], "linear_compressibilities_along_x_y_z_per_TPa": [1.66, 1.66, 2.55], "longitudinal_sound_speed_km_per_s": 6.19, "transverse_sound_speed_km_per_s": 2.94, "mean_sound_speed_km_per_s": 3.31, "debye_temperature_K": 427, "minimum_lattice_thermal_conductivity_W_per_m_K": 1.3}, "measured": ["Measured on LiTaO3 (R3c): Debye temperature 452 K (diffraction, tantalum-rich crystal, X-ray Debye-Waller factor).", "Measured on LiTaO3 (trigonal, R3c): Debye temperature 527.6 K (298 K, from elastic constants, Hill average of measured adiabatic single-crystal elastic constants).", "Measured on LiTaO3 (trigonal, R3c): Debye temperature 527.6 K (298 K, from elastic constants, Hill average of single-crystal elastic constants).", "Measured on LiTaO3 (trigonal, R3c): Poisson's ratio 0.207 (298 K, Hill average of single-crystal elastic constants).", "Measured on LiTaO3 (R3c): Young's modulus 200 GPa (approximate value).", "Measured on LiTaO3 (trigonal, R3c): bulk modulus 126.36 GPa (298 K, adiabatic, Hill average of single-crystal elastic constants).", "Measured on LiTaO3 (trigonal, R3c): bulk modulus 126.36 GPa (298 K, Hill average of measured adiabatic single-crystal elastic constants).", "Measured on LiTaO3 (R3c): density 7450 kg/m³ (single crystal, trigonal 3m).", "Measured on LiTaO3 (trigonal, R3c): density 7.454 g/cm³ (298 K, X-ray density).", "Measured on LiTaO3 (R3c): density 7.35 g/cm³ (powder, 293 K).", "Measured on LiTaO3 (R3c): longitudinal speed of sound 6.16 km/s.", "Measured on LiTaO3 (R3c): longitudinal speed of sound 6.2 km/s (single crystal).", "Measured on LiTaO3 (trigonal, R3c): shear modulus 92.02 GPa (298 K, Hill average of single-crystal elastic constants).", "Measured on LiTaO3 (R3c): transverse speed of sound 3.6 km/s.", "Measured on LiTaO3 (trigonal, R3c): transverse speed of sound 3.514 km/s (298 K, Hill average of single-crystal elastic constants).", "Measured on LiTaO3 (trigonal, R3c): transverse speed of sound 3.514 km/s (298 K, Hill average of measured adiabatic single-crystal elastic constants)."], "structure": {"cell": {"a": 5.509, "c": 7.002}, "sites": [["Li", "3a", 0, 0, 0], ["Ta", "3a", 0, 0, 0.3948], ["O", "9b", 0.1602, 0.8398, 0.1917]], "relaxed_in": "r²SCAN", "starting_structure": "a calculated one from the Alexandria database"}, "ground_state": {"method": "r²SCAN", "program": "dft", "energy_above_hull_meV_per_atom": 105, "magnetic_order": "none"}, "notes_on_the_results": {"notes": ["The remaining notes are on the crystal's structure and ground state.", "The crystal lies 105 meV per atom above another structure of this formula, a measured one (COD 2101846) in space group R3c."]}, "run_times": {"this_property": ["r²SCAN relaxation in a fixed cell for the elastic constants, 5 runs (5 atoms, 324 k-points): from 7 s (2 steps) to 20 s (6 steps) on 4 vCPUs (Intel Xeon), summing to 77 s."]}}